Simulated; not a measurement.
{"formula": "Hf4Co3Ni", "space_group": "R-3m", "property": "electric field gradients and quadrupole couplings", "method": {"name": "r²SCAN", "program": "our DFT code", "known_error": "In our tests on 74 crystals, none a known magnet or with a U, 83 quadrupole couplings lay typically 10% from the measured ones, but small ones can be far off, and in four salts with nearly degenerate d orbitals Fe's Mössbauer splittings were mostly 1.6 to 3 times too large."}, "notes": ["The gradients are for atoms at rest. Vzz is the tensor's principal value of largest size. A coupling is the size of eQVzz/h, for the isotope's tabulated quadrupole moment Q (Stone, IAEA, INDC(NDS)-0833, 2021). A site's number counts its element's sites in the structure's order.", "Spin–orbit coupling is left out, which can move the gradients at and beside Hf. In our tests it moved some heavy elements' by next to nothing, and Bi's in Bi₂Se₃ by over half.", "The gradient at Ni is less sure than the known error says. In our repeats of gradients over 0.3 × 10²¹ V/m² that passed our other checks, our DFT code's and VASP's sizes differed by over a quarter at 17 of 48 sites of Ni and 12 of 44 of Ir, against 4% of all others.", "The gradients are those of the magnetic state, whose order, uneven filling of the orbitals or slight distortion can give a site a gradient or an asymmetry that the structure's symmetry forbids. Where it makes a site's atoms differ, the largest is given. An NQR line leaves out the hyperfine field of that order, which would split it.", "The remaining notes are on the crystal's structure and ground state.", "r²SCAN puts the magnetic metals Cr, Fe and Co too low in energy beside many of their compounds, so one that has been made can seem unstable, most of all where that element is among its competing phases.", "r²SCAN can give a metal moments that are too large, or that the real one lacks, and can choose the wrong order."], "caution": "Some of these results are doubtful; see the notes after them.", "values": {"sites": {"Hf1": {"Vzz_1e21_V_per_m2": 0.21, "asymmetry": 0.0, "isotope": "177Hf", "quadrupole_coupling_size_MHz": 17.3, "highest_NQR_line_MHz": 3.7}, "Hf2": {"Vzz_1e21_V_per_m2": -1.1, "asymmetry": 0.0, "isotope": "177Hf", "quadrupole_coupling_size_MHz": 89.3, "highest_NQR_line_MHz": 19.1}, "Co1": {"Vzz_1e21_V_per_m2": -0.05, "asymmetry": 0.0, "Vzz_axis": "along c (towards a neighbouring Hf)", "isotope": "59Co", "quadrupole_coupling_size_MHz": 0.544, "highest_NQR_line_MHz": 0.117}, "Co2": {"Vzz_1e21_V_per_m2": -0.48, "asymmetry": 0.0, "Vzz_axis": "along c (towards a neighbouring Hf)", "isotope": "59Co", "quadrupole_coupling_size_MHz": 4.92, "highest_NQR_line_MHz": 1.06}, "Ni": {"Vzz_1e21_V_per_m2": 0.22, "asymmetry": 0.0, "isotope": "61Ni", "quadrupole_coupling_size_MHz": 0.847, "highest_NQR_line_MHz": 0.424}}}, "structure": {"cell": {"a": 4.481, "c": 21.935}, "sites": [["Hf", "6c", 0, 0, 0.125], ["Hf", "6c", 0, 0, 0.3753], ["Co", "3a", 0, 0, 0], ["Co", "6c", 0, 0, 0.2502], ["Ni", "3b", 0, 0, 0.5]], "relaxed_in": "r²SCAN", "starting_structure": "a calculated one from the Alexandria database"}, "ground_state": {"method": "r²SCAN", "program": "our DFT code", "energy_above_hull_meV_per_atom": 48, "magnetic_order": "ferrimagnetic"}, "notes_on_the_results": {"notes": ["At Co1, a coarser mesh of k-points changes the gradient by 13%.", "By Löwdin's projections, Co1's d orbitals hold 7.77 electrons, and dxy + dx²−y² − (dxz + dyz)/2 − dz² is 0.00, with z along the axis of Vzz; Co2's d orbitals hold 7.77 electrons, and dxy + dx²−y² − (dxz + dyz)/2 − dz² is −0.01, with z along the axis of Vzz. These counts move charge from anions to cations, so they compare only between sites with like neighbours, and to about 0.03 electron. A positive imbalance makes Vzz more positive, but uneven p orbitals, which aren't counted, often outweigh it.", "At Hf1, Hf2 and Ni, a coarser mesh of k-points may change the gradient by up to a quarter, or by 0.04 × 10²¹ V/m² where it is small."]}, "run_times": {"this_property": ["Our DFT code, r²SCAN single point with electric field gradients, 2 runs (8 atoms, spin-polarised): 46 s (1,372 k-points) and 70 s (2,916 k-points) on 16 vCPUs (AMD EPYC).", "Our DFT code, r²SCAN single point (8 atoms, 864 k-points, spin-polarised): 36 s on 16 vCPUs (AMD EPYC).", "Together these used 41 vCPU-minutes."]}}